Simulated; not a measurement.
{"material": "amorphous La₀.₈Ti₀.₂O₁.₆ on 4H-SiC", "family": "amorphous insulators on GaN and silicon carbide", "design": {"channel": "4H-SiC", "host": "La", "guest": "Ti", "share": 0.2, "nitrogen": 0}, "what": "one cell of amorphous La₀.₈Ti₀.₂O₁.₆", "formula": "La28Ti7O56", "method": "Quenched from the melt with the learned potential PET-MAD, which also gave the vibrations, and relaxed with its cell in r²SCAN (our DFT code). The gap with vibrations is from one snapshot, so its difference from the gap at rest is noisy. A gap is at Γ. It passes over one filled level for every 20 anions, and up to as many empty ones that are spread over fewer than ten atoms. The optical permittivity is from r²SCAN in VASP.", "check_against_measurements": {"summary": "Barriers for holes were compared with 18 photoemission values from three groups, mostly of simple oxides on GaN. A change of insulator within one group's values was 0.63 eV off, against 1.03 eV for predicting no change, but among the metal oxides alone it was hardly better than predicting no change. Barriers for electrons failed the same check (1.6 eV off, no better than no change), and oxynitrides, the interface's own dipole and the other properties are unchecked.", "properties": {"barrier for holes": {"bar": "missed, with an error in a change of 0.63 eV, where 0.5 was allowed and predicting no change gives 1.03", "least_change_taken_as_resolved": "0.65 eV"}}, "failed": {"barrier for electrons": "an error in a change of 1.63 eV, against a bar of 0.50 and 1.60 for predicting no change"}}, "known_limit": "Against 12 measured cases on GaN and SiC, ten of this method's conduction edges were within about 0.8 eV, as often high as low. MgO's was about 3 eV too low, and that of an oxide of Al and Ti 1.5 eV too high. So a change in the barrier for electrons between insulators was no better than predicting none.", "caveats": ["By our own rule, a cell is partly crystallised if its cations' strongest Bragg peak is over half a perfect crystal's. Glassy ones have 0.15 to 0.4 of it, and some lie between.", "The hybrid's gaps of these glasses can miss those of real films by about 2 eV either way. Silica's is 9.9 eV against a measured 8.9 (Afanas'ev and Stesmans, 2000), and MgO's barriers on GaN are 2.3 eV for holes and 0.1 for electrons, against a measured 1.2 and 2.8 (Supardan and colleagues, 2019)."], "quench_ps": 13.8, "partly_crystallised": false, "density_g_cm3": 5.655, "optical_permittivity_zz": 4.155, "gap_ev": {"r2scan": 3.886, "hse06": 4.952, "dielectric_dependent_pbe0": 5.619, "dielectric_dependent_pbe0_with_vibrations": 5.524}, "cations": {"La": {"anions_around": 6.821, "median_bond_angstrom": 2.491}, "Ti": {"anions_around": 4.429, "median_bond_angstrom": 1.838}}, "largest_force_left_ev_angstrom": 0.053, "structure_from_learned_potential": {"lattice_angstrom": [[11.421, 0.0, 0.0], [0.0, 11.421, 0.0], [0.0, 0.0, 11.421]], "sites_fractional": [["La", 0.3453, 0.6309, 0.4306], ["O", 0.5235, 0.3506, 0.0039], ["O", 0.123, 0.2443, 0.0971], ["La", 0.1635, 0.144, 0.7397], ["Ti", 0.4292, 0.04, 0.6991], ["O", 0.53, 0.0734, 0.5819], ["La", 0.3674, 0.9762, 0.97], ["O", 0.3801, 0.4806, 0.8114], ["O", 0.3973, 0.8129, 0.3298], ["O", 0.7965, 0.5749, 0.3018], ["O", 0.2577, 0.2566, 0.5751], ["La", 0.674, 0.1987, 0.4835], ["O", 0.9451, 0.4087, 0.712], ["O", 0.6562, 0.1539, 0.0805], ["Ti", 0.818, 0.848, 0.4129], ["La", 0.0325, 0.9425, 0.9587], ["O", 0.4923, 0.5622, 0.5688], ["La", 0.7243, 0.0202, 0.1995], ["La", 0.1911, 0.8379, 0.6696], ["O", 0.5988, 0.358, 0.7423], ["O", 0.5879, 0.9062, 0.0454], ["La", 0.3446, 0.153, 0.435], ["O", 0.6824, 0.7419, 0.8486], ["O", 0.1951, 0.0579, 0.3122], ["O", 0.9793, 0.8662, 0.7664], ["O", 0.6767, 0.376, 0.2419], ["O", 0.083, 0.7652, 0.0875], ["La", 0.6465, 0.206, 0.8797], ["La", 0.997, 0.0839, 0.3931], ["La", 0.1611, 0.4274, 0.2227], ["La", 0.6011, 0.5103, 0.9077], ["Ti", 0.2219, 0.1457, 0.1644], ["O", 0.2967, 0.018, 0.6127], ["O", 0.5466, 0.593, 0.3104], ["La", 0.1804, 0.5326, 0.7615], ["O", 0.0235, 0.1342, 0.5864], ["O", 0.1607, 0.3318, 0.8144], ["La", 0.518, 0.2532, 0.195], ["La", 0.683, 0.5837, 0.503], ["La", 0.5282, 0.8931, 0.4599], ["O", 0.362, 0.1522, 0.0736], ["O", 0.6962, 0.598, 0.0835], ["O", 0.9896, 0.1213, 0.8567], ["La", 0.8766, 0.6811, 0.7604], ["O", 0.2688, 0.712, 0.8025], ["O", 0.1996, 0.464, 0.0208], ["O", 0.7847, 0.3602, 0.8809], ["O", 0.0551, 0.654, 0.6431], ["La", 0.4863, 0.7117, 0.7236], ["La", 0.8753, 0.3737, 0.3113], ["O", 0.4653, 0.9143, 0.7865], ["O", 0.5686, 0.0791, 0.3204], ["O", 0.373, 0.7802, 0.5768], ["O", 0.3043, 0.268, 0.2607], ["O", 0.2052, 0.9662, 0.8412], ["O", 0.7348, 0.5422, 0.7037], ["La", 0.9834, 0.3612, 0.9381], ["Ti", 0.0284, 0.6585, 0.4859], ["La", 0.914, 0.6531, 0.1005], ["La", 0.3272, 0.327, 0.9455], ["O", 0.8232, 0.1673, 0.3238], ["O", 0.0515, 0.2816, 0.3661], ["O", 0.6845, 0.8378, 0.3234], ["O", 0.3404, 0.8265, 0.0961], ["O", 0.7647, 0.2111, 0.6824], ["O", 0.7219, 0.0053, 0.8465], ["O", 0.2407, 0.4997, 0.5703], ["O", 0.4015, 0.1584, 0.8046], ["O", 0.8345, 0.8555, 0.021], ["O", 0.1819, 0.0033, 0.09], ["La", 0.5153, 0.7503, 0.1618], ["La", 0.4289, 0.3811, 0.6322], ["La", 0.0809, 0.3582, 0.5499], ["Ti", 0.7851, 0.3798, 0.6997], ["O", 0.9692, 0.5851, 0.9118], ["O", 0.1414, 0.7592, 0.4433], ["O", 0.7775, 0.3856, 0.5207], ["O", 0.4975, 0.2903, 0.4488], ["O", 0.8088, 0.9806, 0.4992], ["O", 0.8752, 0.7176, 0.4982], ["La", 0.1989, 0.8465, 0.2442], ["La", 0.2628, 0.6547, 0.0133], ["O", 0.9248, 0.8945, 0.3078], ["La", 0.8692, 0.0373, 0.7021], ["O", 0.2556, 0.6108, 0.2352], ["Ti", 0.7003, 0.8748, 0.9344], ["Ti", 0.6672, 0.5326, 0.2252], ["O", 0.6326, 0.7693, 0.5728], ["O", 0.0323, 0.5195, 0.4107], ["O", 0.9651, 0.4525, 0.1403], ["O", 0.4651, 0.6374, 0.9983]]}, "structure_after_r2scan": {"lattice_angstrom": [[11.235, -0.094, 0.183], [-0.094, 11.874, 0.023], [0.183, 0.023, 11.274]], "sites_fractional": [["La", 0.3482, 0.6335, 0.4293], ["O", 0.5162, 0.3513, 0.0055], ["O", 0.1342, 0.2468, 0.0898], ["La", 0.1631, 0.1416, 0.7422], ["Ti", 0.4284, 0.035, 0.701], ["O", 0.5376, 0.0659, 0.585], ["La", 0.3697, 0.9748, 0.9751], ["O", 0.3811, 0.4773, 0.8134], ["O", 0.3988, 0.8122, 0.3275], ["O", 0.7965, 0.5734, 0.2987], ["O", 0.2607, 0.2558, 0.5759], ["La", 0.6736, 0.1982, 0.4893], ["O", 0.9454, 0.4076, 0.7123], ["O", 0.6549, 0.1561, 0.0784], ["Ti", 0.8281, 0.8537, 0.4115], ["La", 0.032, 0.9374, 0.9599], ["O", 0.4938, 0.5662, 0.5716], ["La", 0.7194, 0.0252, 0.1993], ["La", 0.191, 0.8356, 0.6726], ["O", 0.5988, 0.3563, 0.7356], ["O", 0.5833, 0.9071, 0.0506], ["La", 0.3472, 0.1483, 0.4368], ["O", 0.681, 0.7545, 0.8416], ["O", 0.1962, 0.0602, 0.3149], ["O", 0.9772, 0.8656, 0.762], ["O", 0.6709, 0.3824, 0.2429], ["O", 0.0811, 0.7618, 0.0979], ["La", 0.6421, 0.2077, 0.8774], ["La", 0.9934, 0.0934, 0.3925], ["La", 0.1662, 0.4231, 0.2219], ["La", 0.5949, 0.5043, 0.9036], ["Ti", 0.2242, 0.1474, 0.1636], ["O", 0.2976, 0.0165, 0.6085], ["O", 0.547, 0.5998, 0.3147], ["La", 0.1792, 0.5324, 0.7639], ["O", 0.0255, 0.1325, 0.5884], ["O", 0.1573, 0.3293, 0.8094], ["La", 0.5195, 0.2537, 0.195], ["La", 0.6879, 0.5903, 0.5055], ["La", 0.5297, 0.89, 0.461], ["O", 0.3658, 0.1496, 0.0727], ["O", 0.6899, 0.5968, 0.0816], ["O", 0.9891, 0.1038, 0.8584], ["La", 0.8735, 0.6869, 0.7636], ["O", 0.2627, 0.7081, 0.8041], ["O", 0.1945, 0.4657, 0.0143], ["O", 0.7783, 0.3614, 0.8845], ["O", 0.0543, 0.6518, 0.6443], ["La", 0.4848, 0.7139, 0.7306], ["La", 0.8713, 0.3768, 0.3139], ["O", 0.4626, 0.9119, 0.7854], ["O", 0.5622, 0.0768, 0.3227], ["O", 0.3749, 0.7808, 0.5782], ["O", 0.3046, 0.2663, 0.2598], ["O", 0.2086, 0.9633, 0.8406], ["O", 0.7363, 0.5418, 0.7085], ["La", 0.9773, 0.3731, 0.9393], ["Ti", 0.0314, 0.6529, 0.4851], ["La", 0.9122, 0.6496, 0.1028], ["La", 0.3186, 0.3239, 0.9443], ["O", 0.8169, 0.1723, 0.3226], ["O", 0.0478, 0.2855, 0.3659], ["O", 0.6957, 0.8466, 0.3199], ["O", 0.334, 0.8241, 0.0954], ["O", 0.7685, 0.2131, 0.6858], ["O", 0.7149, 0.0097, 0.8518], ["O", 0.2421, 0.4958, 0.5706], ["O", 0.4038, 0.1503, 0.8069], ["O", 0.8319, 0.8537, 0.0177], ["O", 0.178, 0.0072, 0.0928], ["La", 0.512, 0.7464, 0.1562], ["La", 0.4271, 0.3863, 0.6253], ["La", 0.0819, 0.3559, 0.5533], ["Ti", 0.7827, 0.3807, 0.6972], ["O", 0.9673, 0.5859, 0.9118], ["O", 0.1482, 0.749, 0.4376], ["O", 0.7779, 0.3867, 0.5229], ["O", 0.5003, 0.2851, 0.4501], ["O", 0.8159, 0.9809, 0.4995], ["O", 0.8822, 0.7207, 0.4889], ["La", 0.1934, 0.8569, 0.2489], ["La", 0.2595, 0.6528, 0.0175], ["O", 0.943, 0.9041, 0.3096], ["La", 0.8676, 0.0369, 0.7049], ["O", 0.2746, 0.5918, 0.2304], ["Ti", 0.6979, 0.8787, 0.9339], ["Ti", 0.6632, 0.5328, 0.2261], ["O", 0.6386, 0.7687, 0.5683], ["O", 0.0336, 0.5171, 0.412], ["O", 0.9641, 0.4528, 0.1399], ["O", 0.4657, 0.6482, 0.9812]]}, "run_times": ["r²SCAN and HSE06 on the channel's crystal in our DFT code (8 atoms): 8 s on 16 vCPUs (Intel Xeon).", "melt, quench and vibrations of the glass with PET-MAD, 6 runs (91 atoms): 893 to 1,368 s each on 4 vCPUs (AMD EPYC, Intel Xeon).", "r²SCAN relaxation of the glass in our DFT code, 6 runs (91 atoms): 183 to 804 s each on 16 vCPUs (AMD EPYC, Intel Xeon).", "levels of the glass in our DFT code, once with HSE06 and twice with dielectric-dependent PBE0, 6 runs (91 atoms): 216 to 385 s each on 16 vCPUs (AMD EPYC).", "melt and quench of the insulator on the channel with PET-MAD, 10 runs (271 atoms): 1,094 to 1,405 s each on 16 vCPUs (AMD EPYC).", "r²SCAN relaxation of the stack in our DFT code, 10 runs (367 atoms): 263 to 639 s each on 16 vCPUs (AMD EPYC, Intel Xeon)."]}